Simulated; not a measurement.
{"formula": "Sc3Te", "space_group": "Cmcm", "property": "magnetic ordering temperature, exchange couplings and magnons", "method": {"name": "r²SCAN linear response, with a classical Monte Carlo", "program": "The DFT code and UppASD 6.0.2"}, "notes": ["The spins are turned slightly, with all the electrons free to relax, and the energy is mapped on E = −Σ J e·e over pairs of unit vectors, so a positive J favours parallel spins.", "The model leaves out anisotropy, which can hold a collinear order against a small gain.", "The Curie–Weiss temperature is much rougher than an ordering temperature, and can have the wrong sign where couplings compete.", "A coupling's neighbours are the number of such pairs that an atom of its first site has, on average.", "An element's sites are numbered as they come in the structure.", "The values leave out spin–orbit coupling."], "caution": "Some of these results are doubtful; see the notes after them.", "structure": {"cell": {"a": 3.765, "b": 11.273, "c": 8.951}, "sites": [["Sc", "4c", 0, 0.055, 0.25], ["Sc", "8f", 0, 0.3661, 0.0369], ["Te", "4c", 0, 0.7651, 0.25]], "relaxed_in": "r²SCAN", "starting_structure": "a calculated one from the Alexandria database"}, "values": {"curie_temperature_K": null, "mean_field_temperature_K": null, "curie_weiss_temperature_K": 84, "model_keeps_the_order": false, "magnon_bandwidth_meV": null, "mean_spins_with_what_they_induce_μB": {"Sc1": 0.34, "Sc2": 0.33}, "chief_couplings": [{"pair": "Sc2–Sc2", "distance_Å": 3.09, "neighbours": 1, "J_meV": 6.22}, {"pair": "Sc2–Sc2", "distance_Å": 3.29, "neighbours": 2, "J_meV": 2.28}, {"pair": "Sc2–Sc2", "distance_Å": 3.76, "neighbours": 2, "J_meV": 0.37}, {"pair": "Sc1–Sc2", "distance_Å": 3.31, "neighbours": 4, "J_meV": 3.67}, {"pair": "Sc1–Sc2", "distance_Å": 3.42, "neighbours": 4, "J_meV": 1.55}, {"pair": "Sc1–Sc2", "distance_Å": 3.99, "neighbours": 2, "J_meV": -1.61}, {"pair": "Sc1–Sc1", "distance_Å": 3.76, "neighbours": 2, "J_meV": 1.6}, {"pair": "Sc1–Sc1", "distance_Å": 4.64, "neighbours": 2, "J_meV": -2.73}, {"pair": "Sc1–Sc1", "distance_Å": 7.53, "neighbours": 2, "J_meV": -1.1}]}, "ground_state": {"method": "r²SCAN", "program": "dft", "energy_above_hull_meV_per_atom": 20, "magnetic_order": "ferromagnetic", "kind_of_order_is_decided_in_this_method": false}, "notes_on_the_results": {"notes": ["No d or f shell in it has a moment of over 0.25 μB, so the model takes the atoms with the largest moments for its spins. Such moments needn't act as rigid spins, so its temperatures may be far off.", "In this calculation it is a metal.", "All of one atom's couplings add up to: Sc1 +17.3, Sc2 +23.8 meV. The model fades them out between 12 and 24 Å, and each sum is of the faded ones, though the chief couplings are given whole.", "Cooled in UppASD, the model ends in a spiral with a period of about 25 Å, 0.98 meV per spin below this order. That gain is 8.3% of the cooled state's energy. In that state the Sc1–Sc1 pairs at 4.64 Å that are parallel in this order have a mean cosine of +0.42, and the Sc2–Sc2 pairs at 9.71 Å that are parallel in this order have a mean cosine of −0.65.", "In a classical Monte Carlo (UppASD) the cooled state orders at 63 K, against 94 K in mean field. Since that state isn't the collinear order that was calculated, neither of its temperatures is given as a value. Couplings from small turns may not hold so far from the calculated order, so they suggest only that turning some spins would lower it. Moments this small change their size as they turn, which the model leaves out, so the temperatures may be wrong by a factor of two or more.", "The response is on a k-mesh of 648 points, with a smearing of 0.1 eV.", "A metal's distant couplings converge slowly. In our test on 142 metals of up to 16 atoms, by the force theorem, a k-mesh 1.5 times as fine, with the couplings faded out by 36 Å, changed the mean-field temperature by a median 1%. It changed those stiffnesses and magnon speeds that we would give as values by a median 3%, and one in ten by over 14%, and it reversed the order's stability against small turns in 9 of the metals.", "The remaining notes are on the crystal's structure and ground state.", "The magnetic order is undecided, since the lowest states are too close to rank with confidence. DFT often gives a metal weak moments that the real one lacks, so this one's may not be real."]}, "run_times": {"this_property": ["r²SCAN single point (8 atoms, 96 k-points, spin-polarised, light settings): 9 s on 4 vCPUs (AMD EPYC).", "r²SCAN single point with exchange couplings (8 atoms, 648 k-points, spin-polarised): 13 min on 16 vCPUs (Intel Xeon).", "UppASD, classical Heisenberg Monte Carlo temperature scan with the model's ground state (6 spins and 5,500 couplings per cell, supercells of some thousands of spins): 10 min on 4 vCPUs (AMD EPYC).", "Together these used 4.1 vCPU-hours."]}}